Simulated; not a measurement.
{"material": "amorphous As₂₉In₁₇Se₅₄", "family": "selector and phase-change alloys", "design": {"base": "Se", "second": "As", "second_percent": 29, "third": "In", "third_percent": 17, "fourth": null, "fourth_percent": 0}, "nominal_atomic_percent": {"As": 29.0, "In": 17.0, "Se": 54.0}, "method": "A learned potential (a NEP) cooled 6 melts of about 100 atoms (starting temperature 1200 K) at 0.7 K/ps, under 0.3 GPa, and another, PET-MAD, annealed them. r²SCAN+rVV10 then relaxed each glass's atoms and volume at 0 K. The melts were cooled under a load, which was chosen to bring six trial glasses near their measured densities. So fast a quench leaves more disorder than a real glass has, and the composition may really crystallise or unmix. VASP then calculated the cells in r²SCAN+rVV10 at one k-point, without spin. A cell counts as relaxed if no force is over 0.15 eV/Å. A learned potential proposes how the ions follow a strain or a field, and directions in which it slides are pinned. That can leave one cell's modulus a fifth too high. The moduli are Voigt's averages, an upper bound. Neighbours are counted within 0.4 Å of the sum of their covalent radii but not across four-membered rings, and their means are over the atoms. The mean bond length averages each kind of bond's median. The formation energy is from the elements' crystals and molecules, whose runs had their own cutoff and k-meshes, with no correction. The electrons' responses are plain r²SCAN's. The spectrum is of independent electrons on a finer mesh, with the empty bands raised by HSE06's shift. Tauc's line is fitted where α is 100,000 to 400,000 per cm. The index is at 1550 nm, from that spectrum alone. The index leaves out the defects' absorption, below the Tauc gap or under 0.25 eV in r²SCAN. A nearly gapless cell's index can be a fifth from the others'.", "check_against_measurements": {"summary": "Against measurements on chalcogenide films and glasses, this method's mean error, and its root-mean-square error in a change, were: density 3% low and 4% (32 cases, and 1 with no value); Young's modulus 14% low and 20% (32 cases); index 7% high and 11% (18 cases); dielectric constant κ 4% high and 24% (8 cases, and 2 with no value); Tauc gap 22% low and 29% (27 cases). Over amorphous materials of all sorts, they were 1% high and 2% for 50 bond lengths, and 1% high and 13% for 53 coordination numbers. Between like materials the Tauc gap did no better than predicting no change. There were too few cases to judge dielectric constant κ. No formation energy or thermal conductivity was compared.", "properties": {"density": {"bar": "met", "least_change_taken_as_resolved": "10%"}, "Young's modulus": {"bar": "missed, with an error in a change of 20%, against a bar of 13% and 44% for predicting no change", "least_change_taken_as_resolved": "22%"}, "refractive index": {"bar": "missed, with an error in a change of 11%, against a bar of 3.5% and 22% for predicting no change", "least_change_taken_as_resolved": "13%"}, "mean bond length": {"bar": "missed, with an error in a change of 2.7% among films, against a bar of 2% and 22% for predicting no change", "least_change_taken_as_resolved": "4%"}, "mean coordination number": {"bar": "missed, with an error in a change of 13% (15% among films), against a bar of 10% and 69% for predicting no change", "least_change_taken_as_resolved": "17%"}}, "failed": {"Tauc gap, between like materials": "an error in a change of 29%, against a bar of 9% and 24% for predicting no change"}}, "remarks": ["Tauc's line is fitted to the cells' mean r²SCAN spectrum of independent electrons, raised by that much, where α is 100,000 to 400,000 cm⁻¹."], "density_g_per_cm3": {"mean": 4.943, "standard_error": 0.012, "cells": 6}, "youngs_modulus_gpa": {"mean": 23.375, "standard_error": 1.074, "cells": 6}, "refractive_index": {"mean": 2.957, "standard_error": 0.023, "cells": 4}, "static_dielectric_constant": {"mean": 15.878, "standard_error": 0.48, "cells": 3}, "tauc_gap_ev": {"mean": 1.412, "standard_error": 0.04, "cells": 4}, "mean_coordination": {"mean": 3.053, "standard_error": 0.032, "cells": 6}, "mean_bond_length_angstrom": {"mean": 2.582, "standard_error": 0.006, "cells": 6}, "formation_energy_ev_per_atom": {"mean": -0.25, "standard_error": 0.003, "cells": 6}, "reuss_lower_bound_on_youngs_modulus_gpa": 20.85, "neighbours": {"As": {"As": {"number": 1.103, "median_distance_angstrom": 2.519}, "Se": {"number": 1.931, "median_distance_angstrom": 2.422}}, "In": {"Se": {"number": 4.725, "median_distance_angstrom": 2.706}}, "Se": {"As": {"number": 1.037, "median_distance_angstrom": 2.422}, "In": {"number": 1.488, "median_distance_angstrom": 2.706}}}, "spectrum": {"note": "Near and below the gap it includes the defect states that so fast a quench leaves.", "photon_energy_ev": [0.4, 0.9, 1.4, 1.9, 2.4, 2.9, 3.4, 3.9, 4.4], "epsilon_2": [0.0, 0.981, 0.663, 2.047, 4.95, 7.466, 9.482, 10.416, 10.619]}, "notes_on_the_results": {"remarks": ["Cell 3 gave no response to a field. Its gap in r²SCAN is under 0.25 eV, which is too narrow for a finite field.", "HSE06's highest filled and lowest empty levels at Γ, which may be a defect's, lie 0.95, 1.45, 0.22, 1.41 eV apart in the cells. It puts the six levels on each side of the gap 0.43 eV further apart, on average, than r²SCAN does.", "The cells' own indices are 2.918, 2.974, 2.922, 3.014, and those cells' mean density is 4.934 g/cm³."]}, "run_times": ["melt and quench on a learned NEP in LAMMPS, and an anneal on PET-MAD-S 1.6, 6 runs (100 atoms): 1,043 to 1,304 s each on 4 vCPUs (AMD EPYC).", "r²SCAN+rVV10 relaxation in VASP, 6 runs (100 atoms): 323 to 2,060 s each on 16 vCPUs (AMD EPYC, Intel Xeon).", "r²SCAN response to a field in VASP, 3 runs (100 atoms): 1,133 to 4,240 s each on 16 vCPUs (AMD EPYC, Intel Xeon).", "r²SCAN+rVV10 force constants in VASP, 3 runs (100 atoms): 415 to 571 s each on 16 vCPUs (AMD EPYC, Intel Xeon).", "r²SCAN+rVV10 elastic constants in VASP, 6 runs (100 atoms): 653 to 1,038 s each on 16 vCPUs (AMD EPYC, Intel Xeon).", "HSE06 levels in VASP, 4 runs (100 atoms): 228 to 332 s each on 16 vCPUs (AMD EPYC, Intel Xeon).", "r²SCAN optical spectrum in VASP, 4 runs (100 atoms): 419 to 739 s each on 16 vCPUs (AMD EPYC, Intel Xeon).", "r²SCAN response to a field in VASP, with no result: 83 s on 16 vCPUs (Intel Xeon)."]}